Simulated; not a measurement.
{"formula": "CuNbO3", "space_group": "P2_1/c", "property": "point defect", "of": {"defect": "O vacancy", "site": ["O", "4e", 0.247, 0.6215, 0.0056]}, "method": {"name": "HSE06 supercell at one k-point, with the atoms held where r²SCAN left them after a search in PBEsol, and corrected for its size", "program": "VASP 6.6.1, with our DFT code for the band gap and the permittivities, and pydefect 0.10.1 for the correction", "known_error": "Seven anion vacancies' levels were 0.5 eV from measured ones on average."}, "notes": ["Only the nearest neighbours are listed, so longer bonds may be left out.", "The remaining notes are on the crystal's structure and ground state.", "A real form can lie above another if it is made at high pressure or temperature. DFT can also misrank two forms, as r²SCAN puts rutile above anatase, and hcp Co above bcc.", "r²SCAN binds monovalent Cu in oxides too weakly against divalent Cu and the metal, by about 0.1 eV for each Cu atom in our test against measurement. So it makes Cu₂O unstable against CuO and Cu, though the real one is stable.", "r²SCAN puts Cu's and Ag's filled d levels too high, so such a compound's gap is typically 0.8 to 1.5 eV too narrow, and can close."], "caution": "Some of these results are doubtful; see the notes after them.", "structure": {"cell": {"a": 5.65, "b": 5.115, "c": 7.685, "beta": 95.35}, "sites": [["Cu", "4e", 0.2403, 0.2303, 0.0025], ["Nb", "4e", 0.2584, 0.732, 0.2815], ["O", "4e", 0.0527, 0.0646, 0.8079], ["O", "4e", 0.247, 0.6215, 0.0056], ["O", "4e", 0.437, 0.0549, 0.1917]], "relaxed_in": "r²SCAN", "starting_structure": "a measured one from the Crystallography Open Database"}, "values": {"host_band_gap_eV": 1.82, "stable_charges": [2, 0], "further_charges_may_be_stable": true, "transition_levels": [{"charges": "+2/0", "above_valence_band_eV": 1.29, "below_conduction_band_eV": 0.53}]}, "ground_state": {"method": "r²SCAN", "program": "our DFT code", "energy_above_hull_meV_per_atom": 73, "magnetic_order": "none"}, "notes_on_the_results": {"notes": ["Charges from +2 to 0 were calculated, in a supercell of 80 atoms whose images lie 10.2 Å apart. There, at one mean-value k-point, away from Γ, VASP relaxed nine defect structures with PBEsol, and then, with r²SCAN, the best at each charge that the defect held. A relaxation stops, often at its first step in the second functional, once it is predicted to gain under 4 meV more in the first or 8 meV in the second, and that gain is counted. One that runs out of steps may have up to 50 meV left. The size correction (after Kumagai and Oba) uses a static permittivity of 35 to 54 by axis. Of three sites it is on the one that is lowest at a charge of +2, by 0.26 and 0.30 eV in PBEsol. Its other charges were started only there, and on another site its levels may differ. Of the six sites that O has, only three were calculated.", "VASP then ran HSE06 on three of the defect's structures and on the perfect cell, with the atoms held. Those are the states that were stable in r²SCAN or might become so, and the hybrid hasn't tested any other charge. The valence-band top is the perfect cell's highest level, moved by r²SCAN's step from its k-point to the true top, and the gap of 1.8 eV is HSE06's by our DFT code.", "As the Fermi level rises through the gap, the defect's charge goes from +2 to 0. (+2/0) lies 1.29 eV above the valence-band top and 0.53 eV below the conduction-band bottom. It takes more than one electron at once (negative U), and there the charge +1 lies 0.38 eV higher. No negative state was found to be stable in the gap.", "Counting from the valence-band top, the study from r²SCAN's energies, in the same gap, has (+2/0) at 1.33 eV.", "At a charge of +2, its 2 nearest Nb (at first 1.89 to 2.19 Å away) move by 0.2 to 0.5 Å outwards, and its nearest Cu (at first 2.00 Å away) moves about 0.3 Å outwards. At a charge of 0, one Cu atom nearby moves 1.3 Å towards the site, and then has 3 O at 2.01 to 2.44 Å and 1 Cu at 2.36 Å, while one other Cu atom moves 0.8 Å towards the site.", "At a charge of +2, HSE06 leaves a force of 1.3 eV/Å, net of any in the perfect cell, on an atom, so that state might gain up to some tenths of an eV by relaxing.", "No run was made at a negative charge, since the search stops where PBEsol shows no level of the defect's own for more electrons, so such a state isn't ruled out.", "The remaining notes are on the crystal's structure and ground state.", "The crystal's relaxation began in space group Pc with 20 atoms in the primitive cell, and ended within 0.03 Å of the higher symmetry of space group P2_1/c.", "Another structure of this formula, a measured one (COD 1530352) in space group C2/m, lies 41 meV per atom below the crystal."]}, "run_times": {"this_property": ["Our DFT code, r²SCAN single point (20 atoms, 48 k-points): 16 s on 4 vCPUs (Intel Xeon).", "Our DFT code, r²SCAN single point (20 atoms, 168 k-points): 8 s on 16 vCPUs (AMD EPYC).", "Our DFT code, HSE06 single point with band energies (20 atoms, 72 k-points, bands at 4 k-points): 2.9 min on 16 vCPUs (Intel Xeon).", "Our DFT code, r²SCAN single point with band energies (20 atoms, 80 k-points, bands at 4 k-points): 19 s on 4 vCPUs (Intel Xeon).", "Our DFT code, r²SCAN DFPT Γ-point phonons, permittivity and Born charges with their ground state (20 atoms, 96 k-points, further k-points of its own for the field's response): 1.9 min on 16 vCPUs (AMD EPYC).", "pydefect, finite-size charge corrections, 12 runs: 2 to 3 s each on 4 vCPUs (AMD EPYC), summing to 32 s.", "Its runs, timed or not, include those on the perfect crystal, and the semilocal search for the defect's structures."]}}